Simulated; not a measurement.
{"formula": "C12H8CdN8S2", "space_group": "P-1", "property": "electric field gradients and quadrupole couplings", "method": {"name": "r²SCAN+rVV10", "program": "dft", "known_error": "In our tests on 74 crystals, 83 quadrupole couplings of various elements lay typically 10% from the measured ones, and within 25% four times in five, though small ones can be far off."}, "notes": ["The gradients are for atoms at rest. Vzz is the tensor's principal value of largest size. A coupling is the size of eQVzz/h, for the isotope's tabulated quadrupole moment Q (Stone, IAEA, INDC(NDS)-0833, 2021). A site's number counts its element's sites in the structure's order.", "Our tests had no ²H, and no ¹⁴N in a molecule. Where water or a CH₃, NH₃ or NH₄ group turns, a measured coupling is an average, and can be far smaller.", "The remaining notes are on the crystal's structure and ground state.", "The gap in r²SCAN+rVV10 is typically 20 to 30% too narrow, by our tests."], "structure": {"cell": {"a": 5.491, "b": 7.176, "c": 9.363, "alpha": 94.81, "beta": 102.77, "gamma": 94.49}, "sites": [["Cd", "1a", 0, 0, 0], ["C", "2i", 0.0624, 0.796, 0.4357], ["C", "2i", 0.252, 0.1771, 0.7438], ["C", "2i", 0.3076, 0.3817, 0.4044], ["C", "2i", 0.3489, 0.3765, 0.5558], ["C", "2i", 0.4376, 0.7729, 0.9123], ["C", "2i", 0.459, 0.5065, 0.3486], ["N", "2i", 0.0513, 0.088, 0.7701], ["N", "2i", 0.1499, 0.8949, 0.3439], ["N", "2i", 0.1899, 0.2541, 0.6148], ["N", "2i", 0.3837, 0.1413, 0.107], ["H", "2i", 0.1716, 0.7556, 0.5371], ["H", "2i", 0.1632, 0.2872, 0.3294], ["H", "2i", 0.4407, 0.1859, 0.81], ["H", "2i", 0.4276, 0.5108, 0.2307], ["S", "2i", 0.1883, 0.6554, 0.9389]], "relaxed_in": "r²SCAN+rVV10", "starting_structure": "a measured one from the Crystallography Open Database"}, "values": {"sites": {"Cd": {"Vzz_1e21_V_per_m2": 11.0, "asymmetry": 0.42}, "C1": {"Vzz_1e21_V_per_m2": -2.41, "asymmetry": 0.24}, "C2": {"Vzz_1e21_V_per_m2": -2.59, "asymmetry": 0.1}, "C3": {"Vzz_1e21_V_per_m2": 2.82, "asymmetry": 0.23}, "C4": {"Vzz_1e21_V_per_m2": -3.09, "asymmetry": 0.47}, "C5": {"Vzz_1e21_V_per_m2": -3.33, "asymmetry": 0.05}, "C6": {"Vzz_1e21_V_per_m2": 2.76, "asymmetry": 0.24}, "N1": {"Vzz_1e21_V_per_m2": -6.96, "asymmetry": 0.78, "Vzz_axis": "at 40° to its shortest bond (to C)", "isotope": "14N", "quadrupole_coupling_size_MHz": 3.44, "highest_NQR_line_MHz": 3.25}, "N2": {"Vzz_1e21_V_per_m2": -9.45, "asymmetry": 0.46, "Vzz_axis": "at 39° to its shortest bond (to C)", "isotope": "14N", "quadrupole_coupling_size_MHz": 4.67, "highest_NQR_line_MHz": 4.05}, "N3": {"Vzz_1e21_V_per_m2": -4.75, "asymmetry": 0.17, "Vzz_axis": "at 85° to its shortest bond (to C)", "isotope": "14N", "quadrupole_coupling_size_MHz": 2.35, "highest_NQR_line_MHz": 1.86}, "N4": {"Vzz_1e21_V_per_m2": -3.53, "asymmetry": 0.06, "Vzz_axis": "towards a neighbouring C", "isotope": "14N", "quadrupole_coupling_size_MHz": 1.75, "highest_NQR_line_MHz": 1.34}, "H1": {"Vzz_1e21_V_per_m2": 2.86, "asymmetry": 0.09, "isotope": "2H", "quadrupole_coupling_size_MHz": 0.198, "highest_NQR_line_MHz": 0.153}, "H2": {"Vzz_1e21_V_per_m2": 2.83, "asymmetry": 0.08, "isotope": "2H", "quadrupole_coupling_size_MHz": 0.195, "highest_NQR_line_MHz": 0.15}, "H3": {"Vzz_1e21_V_per_m2": 2.83, "asymmetry": 0.1, "isotope": "2H", "quadrupole_coupling_size_MHz": 0.196, "highest_NQR_line_MHz": 0.152}, "H4": {"Vzz_1e21_V_per_m2": 2.82, "asymmetry": 0.07, "isotope": "2H", "quadrupole_coupling_size_MHz": 0.195, "highest_NQR_line_MHz": 0.15}, "S": {"Vzz_1e21_V_per_m2": 20.5, "asymmetry": 0.2, "isotope": "33S", "quadrupole_coupling_size_MHz": 34.4, "highest_NQR_line_MHz": 17.3}}}, "ground_state": {"method": "r²SCAN+rVV10", "program": "dft", "energy_above_hull_meV_per_atom": 263, "magnetic_order": "none"}, "notes_on_the_results": {"notes": ["By Löwdin's projections, N1's p orbital along the axis of Vzz holds 1.53 electrons, and the two across it 1.16 each on average; N2's p orbital along the axis of Vzz holds 1.55 electrons, and the two across it 1.10 each on average; N3's p orbital along the axis of Vzz holds 1.45 electrons, and the two across it 1.20 each on average. These counts move charge from anions to cations, so they compare only between sites with like neighbours, and to about 0.03 electron. In our tests such counts followed large changes of a gradient, but not always those of about 10%."]}, "run_times": {"this_property": ["r²SCAN+rVV10 single point with electric field gradients (31 atoms, 112 k-points): 16 s on 16 vCPUs (AMD EPYC).", "r²SCAN+rVV10 single point (31 atoms, 112 k-points): 18 s on 16 vCPUs (AMD EPYC).", "Together these used 9.1 vCPU-minutes."]}}